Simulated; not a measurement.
{"formula": "NbB5O10", "space_group": "P2_1/c", "property": "band gap", "method": {"name": "HSE06, without phonons or spin–orbit coupling, but for the values that name the coupling", "program": "dft"}, "caution": "The crystal's structure or ground state is in some doubt; see the notes after the results.", "values": {"band_gap_eV": 5.2, "gap_type": "direct", "valence_top_at": "Γ", "conduction_bottom_at": "Γ", "least_direct_gap_eV": 5.2, "band_gap_with_spin_orbit_eV": 5.2}, "structure": {"cell": {"a": 7.525, "b": 14.823, "c": 7.502, "beta": 87.51}, "sites": [["Nb", "4e", 0.1448, 0.1227, 0.4646], ["B", "4e", 0.2229, 0.7261, 0.9917], ["B", "4e", 0.2229, 0.0287, 0.0894], ["B", "4e", 0.223, 0.5034, 0.2858], ["B", "4e", 0.3279, 0.6181, 0.4878], ["B", "4e", 0.5277, 0.7524, 0.9802], ["O", "4e", 0.0814, 0.665, -0.0073], ["O", "4e", 0.1893, 0.6871, 0.5222], ["O", "4e", 0.1691, 0.0531, 0.923], ["O", "4e", 0.1717, 0.0867, 0.231], ["O", "4e", 0.181, 0.0261, 0.6141], ["O", "4e", 0.3092, 0.5474, 0.6227], ["O", "4e", 0.3042, 0.5818, 0.3069], ["O", "4e", 0.3914, 0.692, 0.9609], ["O", "4e", 0.3021, 0.214, 0.5106], ["O", "4e", 0.5065, 0.6587, 0.4922]], "relaxed_in": "r²SCAN", "starting_structure": "a calculated one from the Alexandria database"}, "ground_state": {"method": "r²SCAN", "program": "dft", "energy_above_hull_meV_per_atom": 112, "band_gap_eV": 4.1, "magnetic_order": "none"}, "notes_on_the_results": {"notes": ["Spin–orbit coupling doesn't change the gap in r²SCAN on this structure, and so is taken not to change HSE06's.", "The remaining notes are on the crystal's structure and ground state.", "The crystal's relaxation moved far from the starting structure."], "on_the_method": {"known_error": "In our tests on 35 oxides of early transition metals to which it gave over 4 eV, HSE06's gap was always wider than the measured one, mostly an edge of absorption, by 1.0 eV on average."}}, "run_times": {"this_property": ["HSE06 single point with band energies (64 atoms, 8 k-points, bands at 4 k-points): 87 s on 32 vCPUs (Intel Xeon).", "r²SCAN+SOC single point with band energies (64 atoms, 12 k-points, with a search for the band edges over many further k-points): 29 s on 16 vCPUs (AMD EPYC).", "Together these used 54 vCPU-minutes.", "Of these, the runs added for a study of the band edges with spin–orbit coupling (methods run: r²SCAN+SOC) used 7.7 vCPU-minutes.", "A calculation may also rest on runs that weren't added for it."]}}